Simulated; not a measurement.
{"formula": "MgNbPd2", "space_group": "P4/mmm", "property": "Bader charges", "method": {"name": "r²SCAN, with Bader's analysis of the density", "program": "our DFT code", "known_error": "In our tests on over 100 crystals, our DFT code's and VASP's mean charges of an element differed by 0.01 e in the median, and by about 0.3 e at most, in perchlorates, where our DFT code's match a calculation with all the electrons."}, "notes": ["A Bader charge is not an oxidation state: in a salt it's usually smaller, and in an alloy it also counts how the atoms share the space.", "Our own script averages the atoms' charges, and gives any maximum of the density on a bond between two like atoms of a non-metal or metalloid to those atoms.", "Electrons between the atoms, as in an electride, count as an atom's unless the density has a maximum there."], "structure": {"cell": {"a": 2.894, "c": 7.557}, "sites": [["Mg", "1a", 0, 0, 0], ["Nb", "1b", 0, 0, 0.5], ["Pd", "2h", 0.5, 0.5, 0.2418]], "relaxed_in": "r²SCAN", "starting_structure": "a calculated one from the Alexandria database"}, "values": {"mean_charges_e": {"Mg": 1.56, "Nb": 1.0, "Pd": -1.28}, "mean_basin_volumes_Å3": {"Mg": 5.5, "Nb": 14.5, "Pd": 21.6}}, "ground_state": {"method": "r²SCAN", "program": "our DFT code", "energy_above_hull_meV_per_atom": 40, "magnetic_order": "none"}, "run_times": {"this_property": ["Our DFT code, r²SCAN single point with Bader charges (4 atoms, 3,380 k-points): 18 s on 4 vCPUs (AMD EPYC)."]}}